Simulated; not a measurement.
{"formula": "La4Sn2N", "space_group": "P2_1/m", "property": "electric field gradients and quadrupole couplings", "method": {"name": "r²SCAN", "program": "dft", "known_error": "In our tests on 74 crystals, none a known magnet or with a U, 83 quadrupole couplings lay typically 10% from the measured ones, but small ones can be far off, and in four salts with nearly degenerate d orbitals Fe's Mössbauer splittings were mostly 1.6 to 3 times too large."}, "notes": ["The gradients are for atoms at rest. Vzz is the tensor's principal value of largest size. A coupling is the size of eQVzz/h, for the isotope's tabulated quadrupole moment Q (Stone, IAEA, INDC(NDS)-0833, 2021). A site's number counts its element's sites in the structure's order.", "Spin–orbit coupling is left out, which can move the gradients at and beside Sn. In our tests it moved some heavy elements' by next to nothing, and Bi's in Bi₂Se₃ by over half.", "The gradients are those of the magnetic state, whose order, uneven filling of the orbitals or slight distortion can give a site a gradient or an asymmetry that the structure's symmetry forbids. Where it makes a site's atoms differ, the largest is given. An NQR line leaves out the hyperfine field of that order, which would split it."], "caution": "Some of these results are doubtful; see the notes after them.", "structure": {"cell": {"a": 6.916, "b": 7.048, "c": 9.72, "beta": 110.83}, "sites": [["La", "2e", 0.1806, 0.25, 0.0491], ["La", "2e", 0.7244, 0.25, 0.6533], ["La", "4f", 0.2363, 0.5034, 0.7211], ["Sn", "2e", 0.2321, 0.25, 0.4104], ["Sn", "2e", 0.6591, 0.25, 0.9636], ["N", "2e", 0.0828, 0.25, 0.7907]], "relaxed_in": "r²SCAN", "starting_structure": "a calculated one from the Alexandria database"}, "values": {"sites": {"La1": {"Vzz_1e21_V_per_m2": -19.7, "asymmetry": 0.28, "isotope": "139La", "quadrupole_coupling_size_MHz": 98.1, "highest_NQR_line_MHz": 20.8}, "La2": {"Vzz_1e21_V_per_m2": -19.8, "asymmetry": 0.03, "isotope": "139La", "quadrupole_coupling_size_MHz": 98.7, "highest_NQR_line_MHz": 21.2}, "La3": {"Vzz_1e21_V_per_m2": 4.57, "asymmetry": 0.89, "isotope": "139La", "quadrupole_coupling_size_MHz": 22.8, "highest_NQR_line_MHz": 4.47}, "Sn1": {"Vzz_1e21_V_per_m2": 11.0, "asymmetry": 0.57}, "Sn2": {"Vzz_1e21_V_per_m2": -7.18, "asymmetry": 0.86}, "N": {"Vzz_1e21_V_per_m2": -0.38, "asymmetry": 0.04, "Vzz_axis": "at 83° to its shortest bond (to La)", "isotope": "14N", "quadrupole_coupling_size_MHz": 0.188, "highest_NQR_line_MHz": 0.143}}}, "ground_state": {"method": "r²SCAN", "program": "dft", "energy_above_hull_meV_per_atom": 34, "magnetic_order": "ferromagnetic", "kind_of_order_is_decided_in_this_method": false}, "notes_on_the_results": {"notes": ["By Löwdin's projections, N's p orbital along the axis of Vzz holds 1.35 electrons, and the two across it 1.34 each on average. These counts move charge from anions to cations, so they compare only between sites with like neighbours, and to about 0.03 electron. In our tests an imbalance of under 0.2 electron followed the gradient poorly.", "At La1, La2, La3, Sn1 and Sn2, a coarser mesh of k-points may change the gradient by up to a quarter, or by 0.04 × 10²¹ V/m² where it is small.", "Where the asymmetry is near 1, Vzz's sign and axis say little.", "The remaining notes are on the crystal's structure and ground state.", "The magnetic order is undecided, since a rougher run with opposed spins, which are slight within the atomic spheres, ended near or below parallel spins and wasn't followed up. DFT often gives a metal weak moments that the real one lacks, so this one's may not be real."]}, "run_times": {"this_property": ["r²SCAN single point with electric field gradients, 2 runs (14 atoms, spin-polarised): 81 s (192 k-points) and 2.5 min (420 k-points) on 16 vCPUs (Intel Xeon).", "r²SCAN single point (14 atoms, 192 k-points, spin-polarised): 2.1 min on 16 vCPUs (Intel Xeon).", "Together these used 96 vCPU-minutes."]}}